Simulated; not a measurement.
{"formula": "CsAgH2", "space_group": "I-42d", "property": "refractive index and optical absorption", "method": {"name": "r²SCAN by independent particles, moved to HSE06's gap, without excitons, local fields, phonons or spin–orbit coupling", "program": "dft", "known_error": "In our tests on 54 crystals with direct gaps over 1.2 eV, it missed the refractive index measured below the gap by 3% on average, while Abbe numbers were about a quarter too high, and absorption near the edge was often only half the measured."}, "notes": ["The onsets share the error of HSE06's gap. In our tests on 80 compounds of Cu or Ag, HSE06 missed the measured gap by 0.35 eV on average, and was usually too narrow.", "The remaining notes are on the crystal's structure and ground state.", "The gap in r²SCAN is typically 20 to 30% too narrow, by our tests."], "caution": "The crystal's structure or ground state is in some doubt; see the notes after the results.", "values": {"refractive_index_at_long_wavelengths": 2.13, "electronic_permittivity": 4.54, "refractive_index_at_589_nm": 2.25, "birefringence_at_long_wavelengths": 0.001, "birefringence_at_589_nm": 0.001, "abbe_number": 13, "onset_of_direct_absorption_at_1_per_μm_eV": 3.57, "onset_above_band_gap_eV": 0.03, "onset_of_direct_absorption_at_10_per_μm_eV": 4.07, "direct_absorption_at_589_nm_per_μm": 0, "efficiency_of_an_ideal_solar_cell_0.5_μm_thick_by_direct_absorption_percent": 1.0}, "structure": {"cell": {"a": 6.052, "c": 8.541}, "sites": [["Cs", "4a", 0, 0, 0], ["Ag", "4b", 0, 0, 0.5], ["H", "8d", 0.4803, 0.25, 0.125]], "relaxed_in": "r²SCAN", "starting_structure": "a calculated one from the Alexandria database"}, "ground_state": {"method": "r²SCAN", "program": "dft", "energy_above_hull_meV_per_atom": 10, "magnetic_order": "none"}, "notes_on_the_results": {"notes": ["Every transition is moved up by 0.86 eV, which makes the least direct gap 3.54 eV, as in HSE06. That is also its band gap.", "The transition across r²SCAN's least direct gap, at Γ, is allowed: its Kane energy 2|p|²/m is 7.45 eV, as a mean over polarisations (7.5 across c and 7.3 along c). That is summed over the 3 transitions within about 0.03 eV of the lowest.", "The polarisations' onsets lie close together: their spread, from where one reaches 1 per μm to where all do, is 0.02 eV.", "Up to 11 eV, the mean ε₂, smoothed by 0.1 eV, has peaks of 12 at 5.2 eV, 2.0 at 8.0 eV and 2.7 at 10.0 eV.", "The remaining notes are on the crystal's structure and ground state.", "Another structure of this formula, one from our own calculations in space group C2/c, lies 9 meV per atom below the crystal."]}, "run_times": {"this_property": ["HSE06 single point with band energies (8 atoms, 75 k-points, bands at 4 k-points): 12 s on 16 vCPUs (AMD EPYC).", "r²SCAN single point with independent-particle optics (8 atoms, 5×5×5 k-mesh, 61 bands, k·p interpolation between the k-points): 30 s on 4 vCPUs (Intel Xeon).", "r²SCAN single point with independent-particle optics (8 atoms, 5×5×5 k-mesh, 1 k-point for the optics, 15 empty bands): 11 s on 4 vCPUs (Intel Xeon).", "Together these used 5.9 vCPU-minutes."]}}